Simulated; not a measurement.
{"formula": "EuPd3S4", "space_group": "Pm-3n", "property": "electric field gradients and quadrupole couplings", "method": {"name": "r²SCAN", "program": "dft", "known_error": "In our tests on 74 crystals, none a known magnet or with a U, 83 quadrupole couplings lay typically 10% from the measured ones, but small ones can be far off, and in four salts with nearly degenerate d orbitals Fe's Mössbauer splittings were mostly 1.6 to 3 times too large."}, "notes": ["The gradients are for atoms at rest. Vzz is the tensor's principal value of largest size. A coupling is the size of eQVzz/h, for the isotope's tabulated quadrupole moment Q (Stone, IAEA, INDC(NDS)-0833, 2021).", "Spin–orbit coupling is left out, which can move the gradients at and beside Eu. In our tests it moved some heavy elements' by next to nothing, and Bi's in Bi₂Se₃ by over half.", "The gradients are those of the magnetic state, whose order, uneven filling of the orbitals or slight distortion can give a site a gradient or an asymmetry that the structure's symmetry forbids. Where it makes a site's atoms differ, the largest is given. An NQR line leaves out the hyperfine field of that order, which would split it.", "The remaining notes are on the crystal's structure and ground state.", "r²SCAN puts Eu's filled 4f levels too high, which narrows the gap of a compound of divalent Eu or closes it, and its volume can be 5% too small.", "r²SCAN can choose the wrong magnetic order in a metal."], "values": {"sites": {"Eu": {"Vzz_1e21_V_per_m2": 0.0}, "Pd": {"Vzz_1e21_V_per_m2": null}, "S": {"Vzz_1e21_V_per_m2": -14.4, "asymmetry": 0.0, "Vzz_axis": "along ⟨111⟩", "isotope": "33S", "quadrupole_coupling_size_MHz": 24.2, "highest_NQR_line_MHz": 12.1}}}, "structure": {"cell": {"a": 6.708}, "sites": [["Eu", "2a", 0, 0, 0], ["Pd", "6c", 0.25, 0, 0.5], ["S", "8e", 0.25, 0.25, 0.25]], "relaxed_in": "r²SCAN", "starting_structure": "a calculated one from the Materials Project"}, "ground_state": {"method": "r²SCAN", "program": "dft", "energy_above_hull_meV_per_atom": 0, "magnetic_order": "ferromagnetic"}, "notes_on_the_results": {"notes": ["In 10²¹ V/m², Vzz comes out as −3.01 (asymmetry 0.00) at Pd. That isn't given as a value, since it's what is left of large parts that cancel, on which our codes have disagreed.", "Among the atoms of S, Vzz lies along 4 different directions.", "By Löwdin's projections, S's p orbital along the axis of Vzz holds 1.70 electrons, and the two across it 1.42 each on average. These counts move charge from anions to cations, so they compare only between sites with like neighbours, and to about 0.03 electron. In our tests such counts followed large changes of a gradient, but not always those of about 10%."]}, "run_times": {"this_property": ["r²SCAN single point with electric field gradients, 2 runs (16 atoms, spin-polarised): 29 s (500 k-points) and 30 s (686 k-points) on 16 vCPUs (AMD EPYC).", "r²SCAN single point (16 atoms, 432 k-points, spin-polarised): 37 s on 16 vCPUs (AMD EPYC).", "Together these used 26 vCPU-minutes."]}}